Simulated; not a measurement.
{"formula": "Cs2Ni2RhS4", "space_group": "Fmmm", "property": "band gap", "method": {"name": "HSE06, without phonons or spin–orbit coupling", "program": "dft", "known_error": "In our one test on a magnet of a 4d or 5d metal HSE06's gap was about 2 eV wider than the measured one, and in 44 magnetic insulators of 3d metals it missed by 0.7 eV on average."}, "notes": ["An atomic sphere holds only a third to three quarters of a 4d or 5d ion's spin.", "Coordinates of k are in the reciprocal axes of the conventional cell.", "The remaining notes are on the crystal's structure and ground state.", "r²SCAN+rVV10 can give a metal moments that are too large, or that the real one lacks, and can choose the wrong order."], "caution": "Some of these results are doubtful; see the notes after them.", "values": {"band_gap_eV": 1.37, "gap_type": "direct", "valence_top_at": "zone-boundary point k = (0, 0, 1)", "conduction_bottom_at": "zone-boundary point k = (0, 0, 1)", "least_direct_gap_eV": 1.37, "sizes_of_the_largest_moments_within_atomic_spheres_μB": {"Rh": 0.67}}, "structure": {"cell": {"a": 5.903, "b": 10.196, "c": 14.353}, "sites": [["Cs", "8i", 0, 0, 0.3348], ["Ni", "8e", 0.25, 0.25, 0], ["Rh", "4a", 0, 0, 0], ["S", "16m", 0, 0.1774, 0.1022]], "relaxed_in": "r²SCAN+rVV10", "starting_structure": "a calculated one, made by putting other elements into a structure from the Materials Project or the Crystallography Open Database and relaxing it with the learned potential PET-OMat"}, "ground_state": {"method": "r²SCAN+rVV10", "program": "dft", "energy_above_hull_meV_per_atom": 28, "band_gap_eV": 0.0, "magnetic_order": "ferromagnetic", "kind_of_order_is_decided_in_this_method": false}, "notes_on_the_results": {"notes": ["Both edges belong to the minority spin.", "HSE06 can hold up moments and open a false gap in a compound of a 4d or 5d metal that is really a metal, as many ruthenates and molybdates are.", "The structure was relaxed as a metal's, since r²SCAN+rVV10 leaves it no gap.", "The remaining notes are on the crystal's structure and ground state.", "The magnetic order is undecided, since the lowest states are too close to rank with confidence.", "The ground state leaves out spin–orbit coupling, which is strong on Rh, and can change or remove the moments, and with them the order and any gap."]}, "run_times": {"this_property": ["HSE06 single point with band energies, 2 runs (9 atoms, 75 k-points, spin-polarised): 25 s (bands at 4 k-points) and 41 s (bands at 8 k-points) on 16 vCPUs (AMD EPYC)."]}}